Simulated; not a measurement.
{"what": "The passage of one O₂ molecule from the gas through hexagonal bilayer SiO₂ with no defect.", "series": ["Gases through hexagonal bilayer SiO₂ with no defect (the gas changes)", "O₂ through openings in hexagonal bilayer SiO₂ (the opening changes)", "O₂ through sheets with no defect (the sheet changes)"], "method": "Plane-wave PAW DFT in VASP 6.6.1, with Gaussian smearing of 0.01 eV, and a correction of the energy for the cell's dipole. Structures, and every value that names no other method, are from r²SCAN+rVV10 on Γ alone, at its own lattice constant. Structures, paths and vibrations are on quicker settings (450 eV, coarser grids and softer datasets), and the values under energies are single points at 500 eV. At each minimum and top the next lower total moment was tried too. So was the next higher, if the free guest and the empty sheet have that much, if moments were opposed, or if the gap for turning a spin was under 1.2 eV. Where a low-lying state had two or more unpaired electrons on separate atoms, one start with those opposed was tried as well. The values of HSE06+D3(BJ), rev-vdW-DF2, RPBE+D3(0) are single points at those structures, from r²SCAN+rVV10's lowest spin state and any of another total within 0.4 eV, and not their own minima or saddles. D3 is added by the library dftd3, with no three-body term. The periodic cell is neutral, with one guest, and the sheet free-standing, with no substrate or field. Spin is collinear, with no spin–orbit coupling. Energies are static, with no zero-point or thermal terms, except where they say so.", "search": "The learned potential PET-MAD-S 1.6 proposed the structures. It relaxed the gas from 36 random places and turns within the sheet, each at a fixed height and within 2.8 Å of the cell's middle, and from ten above it. From 4 of the lowest of those in which the gas and the sheet stayed whole, it pulled the gas out to both sides, which gave 4 whole ways through. r²SCAN+rVV10 followed the lowest from end to end, by our own optimiser: each image was relaxed across the path, with a spring to its proposed place, and the saddles of any highest humps were then converged with no spring. A saddle's order was tested only in the gas's own vibrations. Minima were relaxed in r²SCAN+rVV10 with every atom free and the cell fixed. No way was tried on which the gas comes out in pieces or changes atoms with the sheet, and reactions weren't searched for, so a lower route or minimum may exist.", "lab_check": "This kind missed four of its five marks against measurements, in r²SCAN+rVV10, one of them only for want of two rates. The barriers out of bilayer silica's cage for Ar, Kr and Xe are 1% under, 11% over and 22% over those that we infer from release temperatures on Ru (Zhong et al., Adv. Funct. Mater. 29, 1806583), so their rise from Ar to Xe is 57% too steep. Ten wells on graphene are 19% deeper in all than values scaled from graphite's, and neon's twice as deep. Three wells' heights are within 4%. Of twelve measured limits on rates through perfect sheets, ten are met, and for two we have no rate. We found no measured barrier for a known vacancy, boundary or hole, so those are unchecked.", "known_errors": "The search can miss a lower path or minimum. Eight random cases were searched again, harder and from another seed: seven gave the same within 2 meV, and one a top 16% higher. In cells 1.8 times as large, three cases on graphene and h-BN had tops and wells within 7%. The other functionals are at the main one's lattice constant, so part of their spread is strain. In graphene and h-BN, RPBE gains about 0.8 eV for each Å by which the sheet's bonds lengthen in all, which can be most of a low barrier, and rev-vdW-DF2 a third of that. On the chalcogenides that turns the relaxations' noise into up to 0.01 eV, or all of helium's well. ", "definitions": "Energies count from the free, relaxed gas and the empty sheet, unless they say otherwise. The path runs from above the sheet to below it. A height is that of the gas's centre of mass over the sheet's middle plane, as that lies about the opening. A well is a minimum in which the gas is whole, and none of its atoms lies within 1.2 times their covalent radii's sum of one of the sheet's. A minimum that fails that test counts as bonded, but for a noble gas's. The energy that is simply called the well's is that of the lowest before the path's first hump, or where the faces are alike, of any deeper one after its last, whose mirror image would come first. One within the opening is any between the first and last humps, and can lie outside the sheet. The contacts are the shortest, and the tightest for the atoms' covalent radii, and needn't be whole shells. An element's widening is the mean move, away from the gas and within the sheet's plane, of its atom that is nearest to the gas and any up to 0.3 Å further. A tilt is the angle of the molecule's axis from the upward normal.", "empty_sheet": {"cell": "Si28O56", "lattice_constant_A": 5.261, "faces_are_alike": true, "widest_straight_channel_radius_to_the_nuclei_A": 2.61, "cell_moment_muB": 0, "gap_between_the_cells_levels_at_Γ_eV": {"r²SCAN+rVV10": 6.09, "HSE06+D3(BJ)": 7.34}}, "free_gas": {"bonds_A": ["O–O 1.223"], "moment_muB": {"r²SCAN+rVV10": 2.0, "HSE06+D3(BJ)": 2.0, "rev-vdW-DF2": 2.0, "RPBE+D3(0)": 2.0}}, "energies": {"top_over_the_free_gas_eV": {"r²SCAN+rVV10": 0.268, "HSE06+D3(BJ)": 0.525, "rev-vdW-DF2": 0.44, "RPBE+D3(0)": 0.617}, "well_over_the_free_gas_eV": {"r²SCAN+rVV10": -0.131, "HSE06+D3(BJ)": -0.093, "rev-vdW-DF2": -0.107, "RPBE+D3(0)": -0.099}, "well_within_the_opening_over_the_free_gas_eV": {"r²SCAN+rVV10": -0.239, "HSE06+D3(BJ)": 0.045, "rev-vdW-DF2": -0.078, "RPBE+D3(0)": 0.063}, "top_over_the_well_eV": {"r²SCAN+rVV10": 0.4, "HSE06+D3(BJ)": 0.62, "rev-vdW-DF2": 0.55, "RPBE+D3(0)": 0.72}, "top_over_the_well_within_the_opening_eV": {"r²SCAN+rVV10": 0.51, "HSE06+D3(BJ)": 0.48, "rev-vdW-DF2": 0.52, "RPBE+D3(0)": 0.55}}, "agreement": {"top_over_the_free_gas": "The 4 functionals span 0.35 eV (130% of r²SCAN+rVV10's value), and agree on the sign.", "well_over_the_free_gas": "The 4 functionals span 0.038 eV (29% of r²SCAN+rVV10's value), and agree on the sign."}, "the_gas's_vibrations_per_cm": {"about": "Harmonic, with the sheet held still, and negative where imaginary. Those under about 100 are within the noise.", "free": [1645], "at_the_top": [191, 194, 215, 220, 1618], "along_the_path": -79}, "what_zero_point_energy_would_add_to_the_top_eV": 0.049, "rates": {"about": "Passages a second through one opening, from the gas at 1 bar, by harmonic transition-state theory with no tunnelling: the prefactor times exp(−top/kT). The prefactor has the ideal gas's free energy, and its vibrations and zero-point energy, free and at the top, with the sheet held still and soft or imaginary modes taken as at least 50 cm⁻¹. It counts one saddle, however many alike there are, and assumes that the opening is empty, so it's rough, by a factor of ten or more. A method whose rate would exceed that at which the gas arrives at the channel is left out.", "at_25_C": {"the_gas's_entropy_J_per_mol_K": 205, "log10_of_arrivals_per_s": 8.8, "log10_of_the_prefactor_per_s": 4.1, "log10_of_the_rate_per_s": {"r²SCAN+rVV10": -0.5, "HSE06+D3(BJ)": -4.8, "rev-vdW-DF2": -3.4, "RPBE+D3(0)": -6.4}, "spread_in_decades": 5.9}, "at_400_C": {"the_gas's_entropy_J_per_mol_K": 230, "log10_of_arrivals_per_s": 8.6, "log10_of_the_prefactor_per_s": 4.6, "log10_of_the_rate_per_s": {"r²SCAN+rVV10": 2.6, "HSE06+D3(BJ)": 0.7, "rev-vdW-DF2": 1.3, "RPBE+D3(0)": 0.0}, "spread_in_decades": 2.6}}, "well_before_the_top": {"height_A": 4.4, "tilt_degrees": 50, "own_bonds_A": ["O–O 1.223"], "closest_contacts_A": ["O to O 3.16", "O to O 3.19", "O to O 3.19", "O to O 3.20", "O to O 3.23", "O to O 3.24"], "bader_charge_e": -0.01, "largest_move_of_a_sheet_atom_A": 0.02, "cell_moment_muB": {"r²SCAN+rVV10": 2.0, "HSE06+D3(BJ)": 2.0, "rev-vdW-DF2": 2.0, "RPBE+D3(0)": 2.0}, "gap_between_the_cells_levels_at_Γ_eV": {"r²SCAN+rVV10": 3.38, "HSE06+D3(BJ)": 5.24}}, "well_within_the_opening": {"height_A": 0.0, "tilt_degrees": 1, "own_bonds_A": ["O–O 1.225"], "closest_contacts_A": ["O to O 3.02", "O to O 3.03", "O to O 3.04", "O to O 3.04", "O to O 3.05", "O to O 3.05", "O to Si 3.19", "O to Si 3.19", "O to Si 3.20", "O to Si 3.20", "O to Si 3.20", "O to Si 3.20"], "bader_charge_e": -0.04, "widening_A": {"O": 0.01, "Si": 0.0}, "largest_move_of_a_sheet_atom_A": 0.02, "cell_moment_muB": {"r²SCAN+rVV10": 2.0, "HSE06+D3(BJ)": 2.0, "rev-vdW-DF2": 2.0, "RPBE+D3(0)": 2.0}, "gap_between_the_cells_levels_at_Γ_eV": {"r²SCAN+rVV10": 2.65, "HSE06+D3(BJ)": 4.27}}, "top_of_the_path": {"height_A": -1.9, "tilt_degrees": 0, "own_bonds_A": ["O–O 1.225"], "closest_contacts_A": ["O to O 2.70", "O to O 2.70", "O to O 2.70", "O to O 2.70", "O to O 2.70", "O to O 2.70", "O to Si 3.07", "O to Si 3.07", "O to Si 3.07", "O to Si 3.07", "O to Si 3.07", "O to Si 3.07"], "bader_charge_e": -0.03, "widening_A": {"O": 0.04, "Si": 0.02}, "largest_move_of_a_sheet_atom_A": 0.07, "cell_moment_muB": {"r²SCAN+rVV10": 2.0, "HSE06+D3(BJ)": 2.0, "rev-vdW-DF2": 2.0, "RPBE+D3(0)": 2.0}, "gap_between_the_cells_levels_at_Γ_eV": {"r²SCAN+rVV10": 3.13, "HSE06+D3(BJ)": 4.78}, "energy_of_deforming_the_sheet_alone_eV": 0.04}, "path": {"about": "In r²SCAN+rVV10 on the quicker settings, with the smearing's entropy. Here energies count from the first image, in which the gas is already near the sheet, at about -0.06 eV from the free gas. The images include the saddles that were climbed. The others are only roughly relaxed, on springs, and can lie a few per cent over those. Of two humps that mirror each other only one was climbed. ", "images_height_A": [5.52, 4.99, 4.46, 3.94, 3.41, 2.89, 2.36, 1.83, 1.31, 0.78, 0.25, -0.27, -0.8, -1.33, -1.9, -2.38, -2.91, -3.43, -3.93, -4.46, -4.99, -5.52], "images_eV": [0.0, -0.03, -0.04, 0.0, 0.12, 0.24, 0.31, 0.33, 0.27, 0.07, -0.14, -0.14, 0.08, 0.28, 0.33, 0.31, 0.24, 0.11, -0.01, -0.05, -0.03, 0.0], "images_tilt_degrees": [4, 5, 10, 4, 3, 0, 0, 0, 1, 1, 1, 1, 1, 0, 0, 0, 0, 6, 16, 22, 16, 16], "images_cell_moment_muB": [2.0, 2.0, 2.0, 2.0, 2.0, 2.0, 2.0, 2.0, 2.0, 2.0, 2.0, 2.0, 2.0, 2.0, 2.0, 2.0, 2.0, 2.0, 2.0, 2.0, 2.0, 2.0], "saddles": [{"height_A": -1.9, "eV": 0.33}]}, "structures": {"about": "Cartesian positions in Å, from r²SCAN+rVV10, of the guest and then of 24 of the sheet's atoms about its way.", "cell": [[13.154, 4.557, 0.0], [-10.523, 9.113, 0.0], [0.0, 0.0, 18.0]], "empty": ["Si 2.63 1.52 1.61", "Si 2.63 1.52 -1.61", "O 1.33 2.30 2.15", "O 1.30 2.26 -2.15", "O 2.61 0.00 2.15", "O 2.65 0.00 -2.15", "O -1.30 2.26 2.15", "O -1.33 2.30 -2.15", "Si -2.63 -1.52 1.61", "O -2.63 -1.52 0.00", "Si -2.63 -1.52 -1.61", "Si 0.00 -3.04 1.61", "O 0.00 -3.04 0.00", "Si 0.00 -3.04 -1.61", "O -1.30 -2.26 2.15", "O -1.33 -2.30 -2.15", "O -2.63 1.52 0.00", "O -2.65 0.00 2.15", "O -2.61 0.00 -2.15", "Si 2.63 -1.52 1.61", "O 2.63 -1.52 0.00", "Si 2.63 -1.52 -1.61", "O 1.33 -2.30 2.15", "O 1.30 -2.26 -2.15"], "well_before_the_top": ["O 0.04 0.01 4.00", "O -0.89 0.15 4.79", "Si 2.63 1.52 1.61", "Si 2.63 1.52 -1.61", "O 1.34 2.32 2.15", "O 1.29 2.24 -2.15", "O 2.59 0.00 2.15", "O 2.67 0.00 -2.15", "O -1.29 2.24 2.15", "O -1.34 2.31 -2.15", "Si -2.63 -1.52 1.61", "O -2.63 -1.52 0.00", "Si -2.63 -1.52 -1.61", "Si 0.00 -3.04 1.61", "O 0.00 -3.04 0.00", "Si 0.00 -3.04 -1.61", "O -1.29 -2.24 2.15", "O -1.34 -2.31 -2.15", "O -2.63 1.52 0.00", "O -2.67 0.00 2.15", "O -2.59 0.00 -2.15", "Si 2.63 -1.52 1.61", "O 2.63 -1.52 0.00", "Si 2.63 -1.52 -1.61", "O 1.34 -2.32 2.15", "O 1.29 -2.24 -2.15"], "well_within_the_opening": ["O -0.01 -0.01 -0.61", "O 0.01 0.01 0.61", "Si 2.63 1.52 1.61", "Si 2.63 1.52 -1.61", "O 1.32 2.29 2.15", "O 1.30 2.26 -2.15", "O 2.63 0.00 2.15", "O 2.66 0.00 -2.15", "O -1.32 2.28 2.15", "O -1.33 2.30 -2.15", "Si -2.63 -1.52 1.61", "O -2.64 -1.53 0.00", "Si -2.63 -1.52 -1.61", "Si 0.00 -3.04 1.61", "O 0.00 -3.05 0.00", "Si 0.00 -3.04 -1.61", "O -1.31 -2.28 2.15", "O -1.33 -2.31 -2.15", "O -2.64 1.52 0.00", "O -2.64 0.00 2.15", "O -2.61 0.00 -2.15", "Si 2.64 -1.52 1.61", "O 2.64 -1.52 0.00", "Si 2.63 -1.52 -1.61", "O 1.32 -2.29 2.15", "O 1.31 -2.26 -2.15"], "top_of_the_path": ["O 0.00 0.00 -2.52", "O 0.00 0.00 -1.29", "Si 2.63 1.52 1.61", "Si 2.64 1.53 -1.62", "O 1.32 2.28 2.14", "O 1.33 2.32 -2.15", "O 2.62 0.00 2.14", "O 2.67 0.00 -2.15", "O -1.31 2.27 2.14", "O -1.34 2.31 -2.15", "Si -2.63 -1.52 1.61", "O -2.64 -1.53 0.00", "Si -2.64 -1.53 -1.61", "Si 0.00 -3.04 1.61", "O 0.00 -3.05 0.00", "Si 0.01 -3.05 -1.61", "O -1.31 -2.27 2.14", "O -1.33 -2.32 -2.15", "O -2.64 1.52 0.00", "O -2.64 0.00 2.14", "O -2.67 0.00 -2.15", "Si 2.63 -1.52 1.61", "O 2.64 -1.52 0.00", "Si 2.65 -1.52 -1.62", "O 1.32 -2.28 2.14", "O 1.34 -2.31 -2.15"]}, "run_times": ["r²SCAN+rVV10 relaxations of the perfect sheet's unit in VASP, at eight lattice constants (12 atoms): 2,775 s on 8 vCPUs (AMD EPYC).", "r²SCAN+rVV10 relaxation in VASP, with any trials of other spin states, 5 runs (84 to 86 atoms): 562 to 14,118 s each on 16 vCPUs (AMD EPYC, Intel Xeon).", "r²SCAN+rVV10 relaxation in VASP, with any trials of other spin states (2 atoms): 500 s on 8 vCPUs (AMD EPYC).", "a search for resting places and paths, by the learned potential PET-MAD-S 1.6 (86 atoms): 1,022 s on 8 vCPUs (AMD EPYC).", "r²SCAN+rVV10 relaxation of one image across its path, in VASP, 22 runs (86 atoms): 550 to 3,091 s each on 16 vCPUs (AMD EPYC, Intel Xeon).", "r²SCAN+rVV10 search for a saddle in VASP, with the guest's vibrations and any trials of other spin states there (86 atoms): 5,511 s on 16 vCPUs (AMD EPYC).", "single points in VASP, with any trials of other spin states, by r²SCAN+rVV10, rev-vdW-DF2, RPBE+D3(0), 4 runs (84 to 86 atoms): 644 to 3,365 s each on 16 vCPUs (AMD EPYC, Intel Xeon).", "single points in VASP, with any trials of other spin states, by r²SCAN+rVV10, HSE06+D3(BJ), 4 runs (84 to 86 atoms): 429 to 1,560 s each on 32 vCPUs (AMD EPYC, Intel Xeon).", "single points in VASP, with any trials of other spin states, by r²SCAN+rVV10 (84 atoms): 504 s on 16 vCPUs (AMD EPYC).", "the guest's vibrations by finite differences, in r²SCAN+rVV10, in VASP (2 atoms): 1,235 s on 8 vCPUs (AMD EPYC).", "single points in VASP, with any trials of other spin states, by r²SCAN+rVV10, rev-vdW-DF2, RPBE+D3(0) (2 atoms): 694 s on 8 vCPUs (Intel Xeon).", "single points in VASP, with any trials of other spin states, by r²SCAN+rVV10, HSE06+D3(BJ) (2 atoms): 435 s on 8 vCPUs (AMD EPYC).", "single points in VASP, with any trials of other spin states, by r²SCAN+rVV10 (2 atoms): 155 s on 8 vCPUs (AMD EPYC)."]}